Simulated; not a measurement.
{"formula": "YbCmTe3", "space_group": "Cmcm", "property": "electric field gradients and quadrupole couplings", "method": {"name": "r²SCAN+rVV10", "program": "dft", "known_error": "In our tests on 74 crystals, none a known magnet or with a U, 83 quadrupole couplings lay typically 10% from the measured ones, but small ones can be far off, and in four salts with nearly degenerate d orbitals Fe's Mössbauer splittings were mostly 1.6 to 3 times too large."}, "notes": ["The gradients are for atoms at rest. Vzz is the tensor's principal value of largest size. A site's number counts its element's sites in the structure's order.", "Spin–orbit coupling is left out, which can move the gradients at and beside Yb, Cm and Te. In our tests it moved some heavy elements' by next to nothing, and Bi's in Bi₂Se₃ by over half.", "The gradients are those of the magnetic state, whose order, uneven filling of the orbitals or slight distortion can give a site a gradient or an asymmetry that the structure's symmetry forbids. Where it makes a site's atoms differ, the largest is given.", "The remaining notes are on the crystal's structure and ground state.", "Nearly all the compounds of Cm from which the hull is built are copies of like elements' compounds, so a missing competing phase is likelier than usual.", "r²SCAN binds trivalent Yb too weakly, by about 0.6 eV for each Yb atom beyond its usual error, and divalent YbCl₂ by 0.4, in our tests against measurement. It also puts Yb's filled 4f levels too high, which narrows the gap of a compound of divalent Yb or closes it.", "r²SCAN+rVV10 can give a metal moments that are too large, or that the real one lacks, and can choose the wrong order."], "caution": "Some of these results are doubtful; see the notes after them.", "structure": {"cell": {"a": 4.252, "b": 14.122, "c": 10.639}, "sites": [["Yb", "4a", 0, 0, 0], ["Cm", "4c", 0, 0.2485, 0.25], ["Te", "4c", 0, 0.908, 0.25], ["Te", "8f", 0, 0.352, 0.5669]], "relaxed_in": "r²SCAN+rVV10", "starting_structure": "a guess, made by putting other elements into another crystal's structure, with its cell estimated from like compounds, by learned potentials and a fit to DFT's volumes"}, "values": {"sites": {"Yb": {"Vzz_1e21_V_per_m2": null}, "Cm": {"Vzz_1e21_V_per_m2": null}, "Te1": {"Vzz_1e21_V_per_m2": -2.62, "asymmetry": 0.69, "Vzz_axis": "along a"}, "Te2": {"Vzz_1e21_V_per_m2": 7.95, "asymmetry": 0.12, "Vzz_axis": "at 86° to its shortest bond (to Yb)"}}}, "ground_state": {"method": "r²SCAN+rVV10", "program": "dft", "energy_above_hull_meV_per_atom": 73, "magnetic_order": "ferromagnetic", "kind_of_order_is_decided_in_this_method": false}, "notes_on_the_results": {"notes": ["In 10²¹ V/m², Vzz comes out as +2.76 (asymmetry 0.39) at Yb and −19.1 (asymmetry 0.86) at Cm. That isn't given as a value, since the f shell may be partly filled, and this calculation can't be relied on for which of its orbitals are filled.", "By Löwdin's projections, Te1's p orbital along the axis of Vzz holds 1.48 electrons, and the two across it 1.49 each on average; Te2's p orbital along the axis of Vzz holds 1.46 electrons, and the two across it 1.51 each on average. These counts move charge from anions to cations, so they compare only between sites with like neighbours, and to about 0.03 electron. In our tests an imbalance of under 0.2 electron followed the gradient poorly.", "Where the asymmetry is near 1, Vzz's sign and axis say little.", "The remaining notes are on the crystal's structure and ground state.", "The magnetic order is undecided, since the lowest states are too close to rank with confidence.", "With an open 4f shell on Yb, the crystal may really have a gap: in our tests r²SCAN left none in NaYbS₂, to which HSE06 gave 2.2 eV."]}, "run_times": {"this_property": ["r²SCAN+rVV10 single point with electric field gradients, 2 runs (10 atoms, spin-polarised): 4.4 min (600 k-points) and 8.7 min (1,280 k-points) on 16 vCPUs (Intel Xeon).", "r²SCAN+rVV10 single point (10 atoms, 288 k-points, spin-polarised): 4.6 min on 16 vCPUs (Intel Xeon).", "Together these used 4.7 vCPU-hours."]}}